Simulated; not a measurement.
{"formula": "RbCoIrCl6", "space_group": "C2", "property": "Mössbauer parameters", "of": {"nucleus": "193Ir"}, "method": {"name": "r²SCAN+rVV10", "program": "dft", "known_error": "These runs use the DFT code's usual PAW data, as the ground state did."}, "notes": ["The hyperfine field rests on the calculated magnetic order, leaves out its orbital and dipolar parts, which can be as large, and isn't given as a value. It has hardly been tested at this nucleus, and may be several times off.", "Spin–orbit coupling is left out, which can move the gradients at and beside Ir. In our tests it moved some heavy elements' by next to nothing, and Bi's in Bi₂Se₃ by over half.", "The gradients are those of the magnetic state, whose order, uneven filling of the orbitals or slight distortion can give a site a gradient or an asymmetry that the structure's symmetry forbids.", "The remaining notes are on the crystal's structure and ground state.", "The crystal's structure is within 0.1 Å of space group P312.", "In our tests on five chlorides and bromides, the gap in r²SCAN with a U was up to 1.5 eV too narrow.", "With spin–orbit coupling a gap in r²SCAN+U+rVV10 is usually too narrow, so it needn't be nearer the real one than the gap without.", "r²SCAN+U+rVV10 can choose the wrong magnetic order, or give one to a crystal that really has none.", "With a U, an order of the d orbitals can distort a crystal far more than it really does."], "caution": "The crystal's structure or ground state is in some doubt; see the notes after the results.", "values": {"sites": {"Ir": {"isomer_shift_mm_per_s": -1.96, "quadrupole_splitting_mm_per_s": 0.32, "Vzz_1e21_V_per_m2": 2.09, "asymmetry": 0.14, "Vzz_axis": "along c", "contact_hyperfine_field_T": null}}}, "structure": {"cell": {"a": 6.166, "b": 10.752, "c": 7.358, "beta": 90.01}, "sites": [["Rb", "2a", 0, 0, 0], ["Co", "2b", 0, 0.6671, 0.5], ["Ir", "2b", 0, 0.334, 0.5], ["Cl", "4c", 0.1357, 0.4946, 0.6843], ["Cl", "4c", 0.1701, 0.1835, 0.6835], ["Cl", "4c", 0.1871, 0.8235, 0.6821]], "relaxed_in": "r²SCAN+U+rVV10 (U = 2.3 eV on Co)", "starting_structure": "a calculated one from the Alexandria database"}, "ground_state": {"method": "r²SCAN+U+rVV10", "program": "dft", "energy_above_hull_meV_per_atom": 28, "magnetic_order": "ferromagnetic", "kind_of_order_is_decided_in_this_method": false}, "notes_on_the_results": {"notes": ["The parameters are for atoms at rest. Velocities are for the γ ray of 73 keV. They are calculated without the U, on the structure and in the magnetic order that r²SCAN+U+rVV10 gave. The splitting has the sign of eQVzz, for the ground level's tabulated quadrupole moment Q of +751 mb (Stone, IAEA, INDC(NDS)-0833, 2021).", "At Ir the calculation gives a contact hyperfine field of −3.8 T, counted as positive along the crystal's net spin moment.", "By Löwdin's projections in the DFT code, Ir's d orbitals hold 7.65 electrons, and dxy + dx²−y² − (dxz + dyz)/2 − dz² is +0.02, with z along the axis of Vzz. These counts move charge from anions to cations, so they compare only between sites with like neighbours, and to about 0.03 electron. A positive imbalance makes Vzz more positive, but uneven p orbitals, which aren't counted, often outweigh it.", "The isomer shift is against Ir metal, from the density at the nucleus by a straight line that is fitted to the measured shifts of 7 sites. So few sites make the known error itself unsure, and five of them are complex ions, which we calculated in salts of our own choice.", "The remaining notes are on the crystal's structure and ground state.", "The crystal's relaxation began in space group P312 with 9 atoms in the primitive cell, and didn't keep that symmetry.", "The magnetic order is undecided, since the lowest states are too close to rank with confidence.", "The electrons with a U may settle in several states, and this is the lowest that a search found in this cell."]}, "run_times": {"this_property": ["r²SCAN+rVV10 single point with electric field gradients (9 atoms, 180 k-points, spin-polarised): 2.6 min on 4 vCPUs (Intel Xeon).", "r²SCAN+rVV10 single point (9 atoms, 45 k-points, spin-polarised): 68 s on 4 vCPUs (Intel Xeon).", "r²SCAN+rVV10 single point, 2 runs (9 atoms, 180 k-points, spin-polarised): 39 to 57 s each on 16 vCPUs (Intel Xeon).", "Together these used 40 vCPU-minutes."]}}